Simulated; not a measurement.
{"formula": "SCl2", "space_group": "P2_12_12_1", "property": "effective masses", "method": {"name": "r²SCAN+rVV10 without spin–orbit coupling or phonons, as the bare bands' conductivity masses, averaged over each edge's carriers at 300 K", "program": "The DFT code and BoltzTraP2 26.3.1"}, "notes": ["A carrier's mass is the harmonic mean over directions.", "The distance to the next band is the least at one k-point, among the states within 0.1 eV of the edge.", "Coordinates of k are in the reciprocal axes of the conventional cell.", "The remaining notes are on the crystal's structure and ground state.", "In a crystal of molecules, the gap in r²SCAN+rVV10 was typically 35 to 45% narrower than by G₀W₀ in our tests."], "caution": "Some of these results are doubtful; see the notes after them.", "values": {"electron_mass_mₑ": 2.1, "electron_masses_by_direction_mₑ": {"along b": 0.93, "along a": 4.5, "along c": 6.0}, "electron_density_of_states_mass_mₑ": 3.2, "effective_density_of_conduction_states_at_300_K_per_cm3": 1.4e+20, "conduction_bottom_at": "Γ", "distance_to_the_next_conduction_band_eV": 0.0, "hole_mass_mₑ": 17, "hole_masses_by_direction_mₑ": {"along c": 15, "along b": 18, "along a": 20}, "hole_density_of_states_mass_mₑ": 17, "effective_density_of_valence_states_at_300_K_per_cm3": 1.8e+21, "valence_top_at": "zone-boundary point k = (0.5, 0.5, 0)", "distance_to_the_next_valence_band_eV": 0.0}, "structure": {"cell": {"a": 3.935, "b": 9.08, "c": 16.913}, "sites": [["S", "4a", 0.1292, 0.2088, 0.3552], ["S", "4a", 0.2342, 0.3031, 0.8096], ["Cl", "4a", 0.0227, 0.52, 0.0917], ["Cl", "4a", 0.0288, 0.2974, 0.921], ["Cl", "4a", 0.0585, 0.4982, 0.7669], ["Cl", "4a", 0.0684, 0.8646, 0.0734]], "relaxed_in": "r²SCAN+rVV10", "starting_structure": "a calculated one from the Materials Project"}, "ground_state": {"method": "r²SCAN+rVV10", "program": "dft", "energy_above_hull_meV_per_atom": 61, "magnetic_order": "none"}, "notes_on_the_results": {"notes": ["Two bands meet at the valence top, to within 5 meV.", "The remaining notes are on the crystal's structure and ground state.", "The crystal's relaxation moved far from the starting structure."], "on_the_method": {"known_error": "We have no test on crystals of molecules or on bands as narrow as its holes', whose masses depend strongly on the functional, and whose real carriers often hop as small polarons."}}, "run_times": {"this_property": ["r²SCAN+rVV10 single point with band energies, 6 runs (24 atoms, 16 k-points): from 11 s (bands at 28 k-points) to 2.3 min (bands at 320 k-points) on 16 vCPUs (Intel Xeon), summing to 6.1 min.", "r²SCAN+rVV10 single point with band energies (24 atoms, 16 k-points, bands at 1 k-point): 15 s on 4 vCPUs (Intel Xeon).", "BoltzTraP2, band interpolation and Boltzmann transport (24 atoms, 12 bands, 456 irreducible k-points): 12 s on 4 vCPUs (AMD EPYC).", "Together these used 99 vCPU-minutes."]}}